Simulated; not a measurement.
{"formula": "SrIn2O4", "space_group": "Pnma", "property": "lattice thermal conductivity", "of": {"temperature_K": 300}, "method": {"name": "the phonons' Boltzmann equation with three-phonon, four-phonon and isotope scattering, and wave-like tunnelling between branches, on forces from r²SCAN", "program": "The DFT code, phono3py 4.13 and FourPhonon 1.3, with our own scripts for the force constants", "known_error": "In our test of r²SCAN near 300 K on 44 crystals that are bonded in three dimensions, it lay typically 13% above single crystals' measured values and 50% above polycrystals', and one in ten was off by a factor of 2."}, "notes": ["The conductivity is a mean over directions, for the perfect lattice as it is at 0 K, whether or not that survives to this temperature.", "The force constants were fitted to the forces in 50 randomly displaced supercells, with Born charges found by perturbation theory with r²SCAN.", "The strongest bonds set the cubic forces' share, which says little of a loosely held atom.", "The carriers' medians are weighted by the heat that each mode carries, and that of the free path needn't be the product of the other two. These medians follow whichever modes still carry the heat, so more scattering can raise them.", "The carriers' speed along a direction is only its part that way, and the figures that name no direction are of the mean.", "Branches are counted from the lowest at each wavevector.", "The phonons' mesh has 195 wavevectors, and a listed mode's share of the heat is that of all its equivalent wavevectors together. The modes nearest Γ also stand for the longer waves that the mesh misses, so their shares, and those of the lowest frequencies, depend on the mesh.", "Tunnelling between branches is in the conductivity, and is left out of the shares of the heat and of the medians. Tunnelling isn't calculated again for any figure in grains, with one isotope or without four-phonon scattering.", "The grains' walls are taken to scatter every phonon.", "Wavevectors q are in the reciprocal axes of the conventional cell.", "The remaining notes are on the crystal's structure and ground state.", "The gap in r²SCAN is typically 20 to 30% too narrow, by our tests."], "values": {"conductivity_W_per_m_K": 7.1, "conductivity_by_axis_W_per_m_K": {"a": 5.6, "b": 11, "c": 5.2}, "isotopically_pure_conductivity_W_per_m_K": 7.2, "conductivity_in_100_nm_grains_W_per_m_K": 4.9, "lattice_thermal_diffusivity_mm2_per_s": 2.8, "isochoric_heat_capacity_MJ_per_m3_K": 2.58, "heat_carriers": {"median_free_path_nm": 34, "median_speed_km_per_s": 2.9, "median_lifetime_ps": 10, "percent_of_heat_capacity_that_carries_half_the_heat": 1.1}, "heat_carriers_along_the_best_direction": {"median_speed_km_per_s": 2.2, "median_lifetime_ps": 6.4, "percent_of_heat_capacity_that_carries_half_the_heat": 1.5}, "heat_carriers_along_the_worst_direction": {"median_speed_km_per_s": 2.3, "median_lifetime_ps": 14, "percent_of_heat_capacity_that_carries_half_the_heat": 0.34}, "frequency_below_which_heat_is_carried_cm-1": {"50%": 72, "90%": 165}, "percent_of_heat_by_frequency_cm-1": {"0 to 40": 19, "40 to 60": 20, "60 to 80": 17, "80 to 100": 11, "100 to 120": 8, "120 to 140": 6, "140 to 160": 7, "160 to 180": 5, "180 to 200": 2, "over 200": 4}, "percent_of_heat_by_branch": {"1": 15, "2": 20, "3": 15, "4": 4, "5": 8, "6": 2, "7 to 84": 36}, "modes_that_carry_the_most_heat": [{"branch": 3, "at": "q = (0, 1/13, 0)", "equivalent_wavevectors": 2, "frequency_cm-1": 50, "speed_km_per_s": 6.3, "lifetime_ps": 46, "percent_of_heat": 5.3}, {"branch": 3, "at": "q = (1/5, 1/13, 0)", "equivalent_wavevectors": 4, "frequency_cm-1": 60, "speed_km_per_s": 5.7, "lifetime_ps": 19, "percent_of_heat": 3.2}, {"branch": 3, "at": "q = (1/5, 0, 0)", "equivalent_wavevectors": 2, "frequency_cm-1": 39, "speed_km_per_s": 5.6, "lifetime_ps": 36, "percent_of_heat": 2.7}, {"branch": 2, "at": "q = (1/5, 1/13, 1/3)", "equivalent_wavevectors": 8, "frequency_cm-1": 48, "speed_km_per_s": 3.3, "lifetime_ps": 24, "percent_of_heat": 2.6}, {"branch": 2, "at": "q = (0, 1/13, 1/3)", "equivalent_wavevectors": 4, "frequency_cm-1": 42, "speed_km_per_s": 3.2, "lifetime_ps": 43, "percent_of_heat": 2.6}, {"branch": 5, "at": "q = (0, 1/13, 1/3)", "equivalent_wavevectors": 4, "frequency_cm-1": 74, "speed_km_per_s": 5.5, "lifetime_ps": 12, "percent_of_heat": 2.1}, {"branch": 2, "at": "q = (1/5, 1/13, 0)", "equivalent_wavevectors": 4, "frequency_cm-1": 36, "speed_km_per_s": 3.4, "lifetime_ps": 35, "percent_of_heat": 2.0}, {"branch": 5, "at": "q = (1/5, 1/13, 1/3)", "equivalent_wavevectors": 8, "frequency_cm-1": 81, "speed_km_per_s": 4.7, "lifetime_ps": 8.6, "percent_of_heat": 1.9}], "heat_capacity_weighted_anharmonic_linewidth_percent_of_frequency": 2.1, "cubic_forces_at_classical_thermal_displacements_percent_of_harmonic": 16, "four_phonon_percent_of_heat_carrying_phonons_scattering": 4, "tunnelling_percent_of_conductivity": 6}, "structure": {"cell": {"a": 9.85, "b": 3.276, "c": 11.531}, "sites": [["Sr", "4c", 0.2442, 0.25, 0.1526], ["In", "4c", 0.0695, 0.25, 0.3887], ["In", "4c", 0.0812, 0.25, 0.8939], ["O", "4c", 0.0805, 0.25, 0.5745], ["O", "4c", 0.2933, 0.25, 0.8334], ["O", "4c", 0.3792, 0.25, 0.5211], ["O", "4c", 0.4773, 0.25, 0.2828]], "relaxed_in": "r²SCAN", "starting_structure": "a measured one from the Crystallography Open Database"}, "ground_state": {"method": "r²SCAN", "program": "dft", "energy_above_hull_meV_per_atom": 0, "magnetic_order": "none"}, "notes_on_the_results": {"notes": ["The conductivity would be 4% higher without four-phonon scattering, and 1% lower in the relaxation-time approximation.", "Our own correction for the longest sound waves, which phono3py's mesh samples poorly, gives 14% of the conductivity.", "A separate calculation of its harmonic spectrum, by frozen waves, found no imaginary mode at its own wavevectors."]}, "run_times": {"this_property": ["Drawing of randomly displaced supercells: 3 s on 4 vCPUs (AMD EPYC).", "r²SCAN single point, 54 runs: from 8 s (140 atoms, 1 k-point) to 44 s (140 atoms, 2×2×2 k-mesh) on 16 vCPUs (AMD EPYC), summing to 14 min.", "r²SCAN DFPT permittivity and Born charges with their ground state (28 atoms, 48 k-points, 48-point k-mesh for the density and further k-points of its own for the field's response): 88 s on 16 vCPUs (AMD EPYC).", "phono3py and FourPhonon, phonon Boltzmann transport with three-phonon scattering and randomly sampled four-phonon processes, after a fit of force constants to given forces (28 atoms, 195 three-phonon q-points): 6.5 min on 16 vCPUs (AMD EPYC).", "Together these used 5.9 vCPU-hours."]}}